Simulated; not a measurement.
{"formula": "Rb2PbZnF6", "space_group": "Fm-3m", "property": "band gap", "method": {"name": "HSE06, without phonons or spin–orbit coupling, but for the values that name the coupling", "program": "dft", "known_error": "In our tests on ten halides of Tl or Pb, HSE06 without spin–orbit coupling missed the measured gap by 0.3 eV on average, either way."}, "notes": ["HSE06's band edges were sought on its k-mesh, at points where the ground state's bands lie at or near their edges, and where its own levels pointed to a narrower gap. So a place that symmetry doesn't fix is usually taken from those bands, and is only rough.", "The change that spin–orbit coupling makes to the gap is from HSE06 made self-consistent with it.", "In our tests on five halides of Tl or Pb, HSE06's gap with the coupling was 0.4 to 1.0 eV narrower than the measured one.", "Coordinates of k are in the reciprocal axes of the conventional cell."], "structure": {"cell": {"a": 8.863}, "sites": [["Rb", "8c", 0.25, 0.25, 0.25], ["Pb", "4a", 0, 0, 0], ["Zn", "4b", 0.5, 0.5, 0.5], ["F", "24e", 0.2711, 0, 0]], "relaxed_in": "r²SCAN", "starting_structure": "a calculated one from the Alexandria database"}, "values": {"band_gap_eV": 5.49, "gap_type": "indirect", "valence_top_at": "X", "conduction_bottom_at": "L", "least_direct_gap_eV": 6.3, "least_direct_gap_at": "near k = (0.75, 0.43, 0.28)", "band_gap_with_spin_orbit_eV": 5.08, "least_direct_gap_with_spin_orbit_eV": 5.55}, "ground_state": {"method": "r²SCAN", "program": "dft", "energy_above_hull_meV_per_atom": 25, "band_gap_eV": 4.47, "band_gap_with_spin_orbit_eV": 4.07, "magnetic_order": "none"}, "run_times": {"this_property": ["HSE06 single point with band energies, 2 runs (10 atoms, 3×3×3 k-mesh): 8 s (bands at 3 k-points) and 13 s (bands at 5 k-points) on 16 vCPUs (Intel Xeon).", "HSE06+SOC single point with band energies (10 atoms, 3×3×3 k-mesh, bands at 3 k-points): 91 s on 16 vCPUs (Intel Xeon).", "Together these used 30 vCPU-minutes."]}}